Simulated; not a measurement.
{"formula": "GeSi3", "space_group": "P-4m2", "property": "a dopant's or impurity's charge states, levels and formation energy", "of": {"defect": "P on Ge's site"}, "series": ["Guests on Ge's site in GeSi3 (P-4m2)", "P on Ge's site in different crystals"], "results": {"r²SCAN": {"method": {"name": "r²SCAN supercell at one k-point, searched from several starting structures in PBEsol, corrected for its size, and set against HSE06's band edges, with the energies of the states that are stable or nearly so from a larger supercell of 96 atoms at four k-points", "program": "VASP 6.6.1 for the supercells and the alignment of the band edges, and our DFT code for the host's permittivities, gap in HSE06 and competing phases, with our own scripts for the search, the relaxations and the size correction", "known_error": "As it's run here, 16 levels of single donors were 0.12 eV from measured ones on average, or 39% of their mean depth. It gave no value for 4 more, which may be the harder ones. For impurities of all sorts it missed our pass mark in Ge, since it lacked over a fifth of the levels and it often mistook the change from one guest to another: 29 levels were 24% of the gap off on average, and mostly too high. The tests of the method as it's run here weren't blind: the calculation, and our rules for which values count, were refined after results on those cases had been seen, though nothing was fitted to them. With earlier builds and no larger supercell, a blind test missed our pass mark on 20 donors, whose depths were 0.15 eV from measured ones on average (75% of the mean depth). Formation energies were checked only for 8 interstitial 3d metals in Si, and were 0.43 eV (16%) from measured ones on average, and mostly too low.", "formation_energies": "They are VASP's, all raised by 0.01 eV, which is our DFT code's difference from it on single points at a charge of +1, each with its own elements. That is because VASP's PAW files here are lighter."}, "values": {"host_band_gap_in_HSE06_eV": 0.92, "stable_charges": [1, 0], "further_charges_may_be_stable": true, "transition_levels": [{"charges": "+1/0", "rests_on": "a hydrogen-like model with r²SCAN's band mass", "above_valence_band_eV": 0.9, "below_conduction_band_eV": 0.03, "kind": "shallow donor"}], "formation_energy_with_fermi_level_at_valence_band_top_eV": {"+1": -0.19, "0": 0.7}, "formation_energy_with_fermi_level_in_mid_gap_eV": 0.27, "growth_for_these_energies": {"favours_the_defect": "most", "chemical_potentials_from_elements_at_0_K_eV": {"P": -0.36, "Ge": 0.0}, "in_equilibrium_with": ["the phases into which the crystal would decompose, in its place", "elemental Ge", "elemental Si", "solid SiP from the Materials Project"]}}, "bader_charges": {"method": "Bader's partition of r²SCAN's density in our DFT code, on VASP's structures and spins, in units of e. They are usually much smaller than formal charges.", "doubt": "For this defect, or for many in silicon, our DFT code warned of the partition, or left some electrons in basins without a nucleus. So all these charges may be far off.", "by_the_cell's_charge": {"+1": {"guest": -1.59, "atom_that_it_replaces": -0.37, "nearest_neighbours": [{"element": "Si", "count": 4, "mean_charge": 0.39, "in_the_perfect_crystal": 0.16}]}}}, "second_code": {"method": "Our DFT code repeated the stable states in r²SCAN as single points on VASP's structures and spins, with its own PAW files and its own energies of the elements. It then searched each for a lower electronic state, with the spin free and the atoms held. The structures, the band edges, any change in a larger supercell and any hydrogen-like estimate are taken from the first calculation, so those aren't checked.", "formation_energy_from_the_elements_in_mid_gap": {"VASP_eV": -0.11, "dft_eV": -0.09, "difference_as_percent": 11.3}, "search_by_charge": {"+1": "It found no state more than 0.05 eV lower."}}}, "HSE06": {"method": {"name": "HSE06 supercell at one k-point, with the atoms relaxed from where r²SCAN left them after a search in PBEsol, and corrected for its size, with r²SCAN's changes of energy in a larger supercell of 96 atoms at four k-points", "program": "Our DFT code, after the semilocal runs in VASP 6.6.1, with our own scripts for the search, the relaxations and the size correction", "known_error": "As it's run here, 19 levels of single donors were 0.10 eV from measured ones on average, or 32% of their mean depth. It gave no value for 1 more, which may be the harder ones. For impurities of all sorts it missed our pass mark in Ge, since it lacked over a fifth of the levels and it often mistook the change from one guest to another: 30 levels were 24% of the gap off on average, and mostly too high. The tests of the method as it's run here weren't blind: the calculation, and our rules for which values count, were refined after results on those cases had been seen, though nothing was fitted to them. With an earlier build of VASP, no larger supercell and the atoms held, a blind test missed our pass mark on 20 donors, whose depths were 0.13 eV from measured ones on average (59% of the mean depth)."}, "values": {"host_band_gap_eV": 0.91, "stable_charges": [1, 0], "further_charges_may_be_stable": true, "transition_levels": [{"charges": "+1/0", "rests_on": "a hydrogen-like model with r²SCAN's band mass", "above_valence_band_eV": 0.88, "below_conduction_band_eV": 0.03, "kind": "shallow donor"}]}}, "DD-RSH-CAM": {"method": {"name": "DD-RSH-CAM supercell at one k-point, with the atoms relaxed from where r²SCAN left them after a search in PBEsol, and corrected for its size, with r²SCAN's changes of energy in a larger supercell of 96 atoms at four k-points", "program": "Our DFT code, after the semilocal runs in VASP 6.6.1, with our own scripts for the search, the relaxations and the size correction", "known_error": "As it's run here, 20 levels of single donors were 0.15 eV from measured ones on average, or 50% of their mean depth, and mostly too deep. For impurities of all sorts it missed our pass mark in Ge, since it lacked over a fifth of the levels and it often mistook the change from one guest to another: 30 levels were 23% of the gap off on average, and mostly too high. The tests of the method as it's run here weren't blind: the calculation, and our rules for which values count, were refined after results on those cases had been seen, though nothing was fitted to them. With an earlier build of VASP, no larger supercell and the atoms held, a blind test missed our pass mark on 17 donors, whose depths were 0.19 eV from measured ones on average (79% of the mean depth)."}, "values": {"host_band_gap_eV": 0.86, "stable_charges": [1, 0], "further_charges_may_be_stable": true, "transition_levels": [{"charges": "+1/0", "rests_on": "a hydrogen-like model with r²SCAN's band mass", "above_valence_band_eV": 0.83, "below_conduction_band_eV": 0.03, "kind": "shallow donor"}]}}}, "agreement": "The functionals r²SCAN, HSE06 and DD-RSH-CAM agree that this defect can turn positive (a donor level), and that it is stable at a charge of +1 and 0. A level counts here however deep it is, and needn't dope the crystal. Further charges may be stable in each. The one level that can be compared is (+1/0): r²SCAN, HSE06 and DD-RSH-CAM make it shallow by the same hydrogen-like model, and differ by 1% of the gap. These results aren't independent: the hybrids start from r²SCAN's structures and spins, or from each other's, and try no other charge, and r²SCAN takes HSE06's band edges.", "formation_energy_from_the_elements_in_mid_gap": {"about": "The guest comes from its element at 0 K, and any atom that it replaces returns to its own, so no compound limits their chemical potentials. The Fermi level is in the middle of HSE06's gap, and each method has its own lowest charge there. The elements have r²SCAN's structures and magnetic orders in each method, but for weak moments and moves worth under 0.05 eV, and any change that r²SCAN found in a larger supercell is added in each. Unless it's noted otherwise, the r²SCAN and rev-vdW-DF2 values are VASP's, shifted by our DFT code's difference from it on single points in r²SCAN. The HSE06 value comes from the same code and supercells as its levels, with no dispersion forces. The rev-vdW-DF2 value comes from single points in VASP on r²SCAN's structures and spins, at each charge within 0.5 eV of the lowest in r²SCAN. HSE06's and rev-vdW-DF2's formation energies haven't been checked against measurements.", "r²SCAN": {"program": "VASP, shifted towards our DFT code", "charge": 1, "energy_eV": -0.09}, "HSE06": {"program": "our DFT code", "charge": 1, "energy_eV": -0.1, "by_charge_with_fermi_level_at_valence_band_top_eV": {"+1": -0.56}}, "rev-vdW-DF2": {"program": "VASP, shifted towards our DFT code", "charge": 1, "energy_eV": -0.11}, "agreement": {"on_the_sign": "too near zero to tell", "spread_eV": 0.02}}, "explaining_quantities": {"about": "These are for the first supercell, and the charges that came out stable, except those whose energy is only an estimate. Each functional relaxes from the last one's structure, and stops once it's predicted to gain under 8 meV more (16 in r²SCAN, after its first step), so distances may be a few hundredths of an Å off its own minimum, or still the last one's. One k-point can split bonds that should be equal, by as much as 6% for a soft centre in a narrow gap, and so a splitting of that size doesn't show a real distortion. A guest's move off its site may be false too. Orbitals are Kohn–Sham ones at the supercell's one k-point, which misses the band edges, and count from that functional's own valence-band top with no correction for the cell's charge, so they aren't transition levels. The nearest atoms needn't all be bonded.", "host_band_edges_on_r²SCAN's_structure_with_the_mean_potentials_aligned": {"r²SCAN": {"valence_band_top_eV": 0.0, "conduction_band_bottom_eV": 0.57}, "HSE06": {"valence_band_top_eV": -0.23, "conduction_band_bottom_eV": 0.69}}, "host_static_permittivity_in_r²SCAN_principal_values": [12.4, 12.4, 12.4], "r²SCAN": {"moments_and_shares": "within VASP's atomic spheres", "nearest_atoms_of_the_replaced_atom_Å": {"Si": [2.39, 2.39, 2.4, 2.4]}, "by_charge": {"+1": {"no_atom_moved_in_this_functional": true, "nearest_atoms_Å": {"Si": [2.34, 2.34, 2.35, 2.35]}, "guest_off_its_site_Å": 0.01, "largest_move_of_a_host_atom_Å": 0.06, "the_cell's_moment_μB": 0, "highest_filled_orbital": {"eV": -0.32, "percent_on_the_guest": 1}, "lowest_empty_orbital": {"eV": 1.01, "percent_on_the_guest": 6}}}}, "HSE06": {"moments_and_shares": "Hirshfeld's and Voronoi's, in our DFT code", "nearest_atoms_of_the_replaced_atom_Å": {"Si": [2.39, 2.39, 2.4, 2.4]}, "by_charge": {"+1": {"no_atom_moved_in_this_functional": true, "nearest_atoms_Å": {"Si": [2.34, 2.34, 2.35, 2.35]}, "guest_off_its_site_Å": 0.01, "largest_move_of_a_host_atom_Å": 0.06, "the_cell's_moment_μB": 0, "highest_filled_orbital": {"eV": -0.36, "percent_on_the_guest": 1}, "lowest_empty_orbital": {"eV": 1.4, "percent_on_the_guest": 4}}}}, "DD-RSH-CAM": {"moments_and_shares": "Hirshfeld's and Voronoi's, in our DFT code", "nearest_atoms_of_the_replaced_atom_Å": {"Si": [2.39, 2.39, 2.4, 2.4]}, "by_charge": {"+1": {"no_atom_moved_in_this_functional": true, "nearest_atoms_Å": {"Si": [2.34, 2.34, 2.35, 2.35]}, "guest_off_its_site_Å": 0.01, "largest_move_of_a_host_atom_Å": 0.06, "the_cell's_moment_μB": 0, "highest_filled_orbital": {"eV": -0.34, "percent_on_the_guest": 1}, "lowest_empty_orbital": {"eV": 1.33, "percent_on_the_guest": 4}}}}}, "structure": {"host": {"relaxed_in": "r²SCAN", "relaxed_by": "our DFT code", "cell": {"a": 3.886, "c": 5.493}, "sites": [["Ge", "1a", 0, 0, 0], ["Si", "1c", 0.5, 0.5, 0.5], ["Si", "2g", 0, 0.5, 0.2549]], "starting_structure": "an ordered model of a disordered alloy, made by putting other elements into a structure from the Materials Project or the Crystallography Open Database and relaxing it with the learned potential PET-OMat"}, "defect_in_r²SCAN": {"supercell_vectors_Å": [[-3.886, -7.771, -5.493], [3.886, -7.771, 5.493], [-7.771, 3.886, 5.493]], "the_16_nearest_atoms_from_the_guest_by_charge_Å": {"+1": [["Si", 0.0, 1.9, 1.36], ["Si", 0.0, -1.91, 1.36], ["Si", -1.91, 0.01, -1.37], ["Si", 1.9, 0.0, -1.37], ["Si", 1.95, 1.9, 2.73], ["Si", -1.91, -1.94, -2.73], ["Si", 1.92, -1.95, -2.73], ["Si", -1.91, 1.95, -2.73], ["Si", 1.92, 1.95, -2.73], ["Si", 1.95, -1.92, 2.73], ["Si", -1.95, -1.92, 2.73], ["Si", -1.95, 1.92, 2.73], ["Ge", -3.87, 0.01, 0.04], ["Ge", 3.88, -0.01, 0.01], ["Ge", 0.02, 3.88, -0.02], ["Ge", -0.01, -3.88, -0.02]]}}}, "notes": {"on all the methods": ["Charges from +1 to −1 were calculated, in a supercell of 48 atoms whose images lie 10.3 Å apart. There, at one mean-value k-point, away from Γ, VASP relaxed twelve defect structures with PBEsol, and then, with r²SCAN, the best at each charge that the defect held. A relaxation stops, often at its first step in the second functional, once it is predicted to gain under 4 meV more in the first or 8 meV in the second (16 after its first step), and that gain is counted. One that runs out of steps may have up to 50 meV left. The size correction (after Kumagai and Oba) uses a static permittivity of 12.4. Of the structures in PBEsol, 4 began from random distortions, at a charge of +1. Where PBEsol left other forms near the best there, the lowest few were relaxed in r²SCAN too. That stage found no clearly lower state that is counted.", "At a charge of +1, it has 4 Si at 2.34 Å, where Ge had 4 Si at 2.39 Å.", "At a charge of −1 the extra electrons spread widely from each of the search's usual starting structures that settled in PBEsol, whose conduction band lies too low. So three distorted starting structures were relaxed again at a k-point where that band lies 0.15 eV higher. None gave a settled structure with those electrons localised in the gap. A DX centre isn't ruled out.", "Only the nearest neighbours are listed, so longer bonds may be left out.", "Every value leaves out spin–orbit coupling, which in r²SCAN narrows the host's gap by 0.04 eV (7%).", "The host was relaxed with its symmetry kept. On a coarser k-mesh that both codes took, VASP's gap with the supercell's PAW files differs from our DFT code's in HSE06 by +0.010 eV (+1.1%), and in DD-RSH-CAM by +0.031 eV (+3.5%).", "DD-RSH-CAM's share of exact exchange comes from the electronic permittivity in r²SCAN, and wasn't made self-consistent. Fitted to the screening in the random-phase approximation on r²SCAN's bands, its inverse range is 1.23 Å⁻¹.", "The search can still miss a lower structure. In 91 settled defects of a random sample, twelve further random starting structures at each charge that they held lowered the least energy at some Fermi level by over 0.1 eV in 11, in r²SCAN's first supercell. The median of those falls was 0.4 eV (17% of the gap), and the largest 1.9 eV. Counting unstable charges too, 27 of 424 states fell by over 0.1 eV. This record's values include no such further random structures.", "To scale any error here, 0.1 eV is 11% of this crystal's gap in HSE06. The tests and other runs of ours that the methods' notes cite mostly used earlier builds of the programs."], "on r²SCAN": ["Aligned by the mean electrostatic potential, HSE06's valence-band top lies 0.23 eV below r²SCAN's, and its conduction-band bottom 0.12 eV above r²SCAN's, whose gap is 0.57 eV with the supercell's settings. Unless it is said below, a deep level stays put while those edges move, so its depth changes by that edge's shift.", "With r²SCAN, VASP also relaxed the states that are stable or nearly so in a larger supercell, of 96 atoms whose images lie 13.5 Å apart, and corrected them likewise. That changed their energies by +0.01 eV at +1. In that cell they and the perfect crystal were last relaxed with four k-points in place of one, which by itself changed their energies by up to 0.01 eV. The results include those changes, while the structures are the first cell's. Any other charge takes the change of the nearest one that was repeated. Counting from the valence-band top, the first cell alone gave (+1/0) shallow, about 0.029 eV from the conduction-band bottom by a hydrogen-like model.", "The level (+1/0) is shallow: no deeper state of its electron was found by a search that began in PBEsol, and a hydrogen-like model with a calculated band mass of 0.33 free-electron masses binds it by roughly 0.029 eV.", "These energies put the crystal 8 meV per atom above its competing phases of other formulas, which is within the functional's error, so it is taken as level with them, which narrows the chemical potentials' range or fixes them.", "With the Fermi level less than 0.19 eV above the valence-band top its energy is below zero, so it would form until it had pushed the Fermi level back.", "The chemical potentials rest on energies at 0 K in r²SCAN, by our DFT code, of the elements, the host and any competing phases, each relaxed within its symmetry and searched for lower magnetic states in small cells. Those phases were picked from lists of known and predicted crystals by earlier calculations and learned potentials' estimates, so one may have been missed. Unmeasured cells that seem to be only the host with a little of the guest weren't counted."], "on HSE06": ["Our DFT code then relaxed the perfect cell and two of the defect's structures in HSE06, on the same lattice. The perfect cell's atoms hardly moved. The valence-band top and the gap of 0.91 eV are HSE06's by our DFT code for the crystal's own cell, whose atoms were relaxed likewise, but on a k-mesh and with its symmetry kept. That narrowed the gap by 0.01 eV.", "At each structure's end our DFT code searched for a lower electronic state, with the net spin free. The atoms were held in that search, so it can miss a state that is lower only once they have moved. For the states that count it found none more than 0.03 eV lower.", "With r²SCAN, VASP also relaxed the states that are stable or nearly so in a larger supercell, of 96 atoms whose images lie 13.5 Å apart, and corrected them likewise. That changed their energies by +0.01 eV at +1. In that cell they and the perfect crystal were last relaxed with four k-points in place of one, which by itself changed their energies by up to 0.01 eV. HSE06 wasn't run in that cell, and its energies at those charges are given the same changes. Any other charge takes the change of the nearest one that was repeated.", "As the Fermi level rises through the gap, the defect's charge goes from +1 to 0. (+1/0) is shallow: no deeper state of its electron was found, and a hydrogen-like model with a calculated band mass of 0.33 free-electron masses binds it by roughly 0.029 eV. No negative state was found to be stable in the gap.", "Counting from the valence-band top, the study from r²SCAN's energies, in HSE06's gap of 0.92 eV on r²SCAN's structure, has (+1/0) shallow, about 0.029 eV from the conduction-band bottom by a hydrogen-like model.", "The defect's own relaxation in HSE06 gained 0.00 eV at +1 and 0.01 eV at 0.", "A shallow level's depth isn't the hybrid's own, since the model takes the mass and permittivity that the study in r²SCAN used."], "on DD-RSH-CAM": ["Our DFT code then relaxed the perfect cell and two of the defect's structures in DD-RSH-CAM, on the same lattice. The perfect cell's atoms hardly moved. The valence-band top and the gap of 0.86 eV are DD-RSH-CAM's by our DFT code for the crystal's own cell, whose atoms were relaxed likewise, but on a k-mesh and with its symmetry kept. That narrowed the gap by 0.03 eV. DD-RSH-CAM's share of exact exchange falls from 100% at short range to 8% at long range, which is the inverse of the crystal's electronic permittivity, and is half way between at 0.4 Å.", "At each structure's end our DFT code searched for a lower electronic state, with the net spin free. The atoms were held in that search, so it can miss a state that is lower only once they have moved. For the states that count it found none more than 0.03 eV lower.", "With r²SCAN, VASP also relaxed the states that are stable or nearly so in a larger supercell, of 96 atoms whose images lie 13.5 Å apart, and corrected them likewise. That changed their energies by +0.01 eV at +1. In that cell they and the perfect crystal were last relaxed with four k-points in place of one, which by itself changed their energies by up to 0.01 eV. DD-RSH-CAM wasn't run in that cell, and its energies at those charges are given the same changes. Any other charge takes the change of the nearest one that was repeated.", "As the Fermi level rises through the gap, the defect's charge goes from +1 to 0. (+1/0) is shallow: no deeper state of its electron was found, and a hydrogen-like model with a calculated band mass of 0.33 free-electron masses binds it by roughly 0.029 eV. No negative state was found to be stable in the gap.", "Counting from the valence-band top, the study from r²SCAN's energies, in HSE06's gap of 0.9 eV, has (+1/0) shallow, about 0.029 eV from the conduction-band bottom by a hydrogen-like model.", "In DD-RSH-CAM some of the charge is in a band at a charge of 0, so that state is left out.", "The defect's own relaxation in DD-RSH-CAM gained 0.00 eV at +1.", "These further numbers aren't settled. A state at a charge of 0 isn't counted, since some of the charge is in a band. If it is counted, then by DD-RSH-CAM's own states, at +1 and 0, (+1/0) lies 0.16 eV inside the conduction band. The energy of so spread an electron depends on the cell. At its one k-point, the perfect crystal's lowest empty level lies 0.57 eV above the conduction-band bottom, and the electron gains up to 0.16 eV by exchange with itself.", "A shallow level's depth isn't the hybrid's own, since the model takes the mass and permittivity that the study in r²SCAN used."]}, "run_times": ["HSE06 single point, with a search for lower states, in our DFT code (48 atoms): 65 s on 8 vCPUs (AMD EPYC).", "HSE06 relaxation, with a search for lower states, in our DFT code, 3 runs (48 atoms): 29 to 148 s each on 8 vCPUs (AMD EPYC, Intel Xeon).", "HSE06 band edges of the host in our DFT code (4 atoms): 4 s on 16 vCPUs (AMD EPYC).", "HSE06 relaxation of the host's own cell in our DFT code (4 atoms): 11 s on 8 vCPUs (Intel Xeon).", "HSE06 band edges of the host in our DFT code (4 atoms): 14 s on 8 vCPUs (Intel Xeon).", "DD-RSH-CAM single point, with a search for lower states, in our DFT code (48 atoms): 68 s on 8 vCPUs (AMD EPYC).", "DD-RSH-CAM relaxation, with a search for lower states, in our DFT code, 3 runs (48 atoms): 33 to 201 s each on 8 vCPUs (AMD EPYC, Intel Xeon).", "DD-RSH-CAM band edges of the host in our DFT code (4 atoms): 4 s on 16 vCPUs (AMD EPYC).", "DD-RSH-CAM relaxation of the host's own cell in our DFT code (4 atoms): 11 s on 8 vCPUs (AMD EPYC).", "DD-RSH-CAM band edges of the host in our DFT code (4 atoms): 12 s on 8 vCPUs (Intel Xeon).", "HSE06 single point of a reference in our DFT code, 2 runs (2 to 4 atoms): 9 to 16 s each on 8 vCPUs (AMD EPYC).", "r²SCAN single point, with a search for lower states, in our DFT code, 2 runs (48 atoms): 24 to 25 s each on 8 vCPUs (AMD EPYC, Intel Xeon).", "r²SCAN single point of a reference in our DFT code, 2 runs (2 to 4 atoms): 3 to 4 s each on 8 vCPUs (AMD EPYC)."]}